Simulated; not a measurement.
{"formula": "BaSrBiFeO6", "space_group": "F-43m", "property": "relaxed structure and formation energy", "method": {"name": "r²SCAN+U (U = 2.5 eV on Fe)", "program": "dft", "known_error": "On oxides and halides with a U in our tests, it missed measured formation enthalpies by 0.03 eV per atom and volumes by 1% on average. Its competing phases and elements may have used any of our builds. Put on one zero, their energies agreed within 0.13 meV per atom in nine of ten, but about one magnetic run in fifty ended in another state."}, "notes": ["A learned potential took the relaxation's first steps, and DFT finished it. No distortion of lower symmetry was looked for, except any that an order of spins or orbitals brings, so the crystal may be unstable against one.", "The values with spin–orbit coupling rest on a further run, with no atom moved and the spins started along c. All the others leave it out. In our tests on four compounds of Pb, formation energies lay 0.12 eV per atom below measured enthalpies on average without the coupling, and 0.03 below with it.", "The hull is built from a list of measured and predicted phases of these elements, in the same method. Most of those were relaxed by a learned potential and then loosely by DFT, which in a few left the potential's cell as it was.", "The energies of the metals with a U, and of O₂, F₂ and Cl₂, each have a shift that is fitted to measured formation enthalpies.", "Our list of phases has no other structure of this formula, so none was compared.", "The relaxed crystal is itself among the listed phases, one from the Materials Project.", "Its gap is called direct or indirect in the zone of the magnetic cell, which is twice as large as the crystal's primitive cell and folds its bands.", "In our tests on oxides, the gap in r²SCAN with a U missed measured ones by 0.5 eV on average, and was about as often too wide as too narrow.", "r²SCAN+U can choose the wrong magnetic order, or give one to a crystal that really has none."], "caution": "Some of these results are doubtful; see the notes after them.", "structure": {"cell": {"a": 8.191}, "sites": [["Ba", "4a", 0, 0, 0], ["Sr", "4b", 0.5, 0.5, 0.5], ["Bi", "4c", 0.25, 0.25, 0.25], ["Fe", "4d", 0.75, 0.75, 0.75], ["O", "24g", 0.5055, 0.25, 0.25]], "relaxed_in": "r²SCAN+U (U = 2.5 eV on Fe)", "before_relaxation": {"source": "a calculated one from the Materials Project", "space_group": "F-43m", "cell": {"a": 8.31}, "sites": [["Ba", "4a", 0, 0, 0], ["Sr", "4b", 0.5, 0.5, 0.5], ["Bi", "4c", 0.25, 0.25, 0.25], ["Fe", "4d", 0.75, 0.75, 0.75], ["O", "24g", 0.506, 0.25, 0.25]]}}, "values": {"formation_energy_eV_per_atom": -2.161, "energy_above_hull_meV_per_atom": 21, "band_gap_eV": 0.58, "gap_is_direct": true, "least_direct_gap_eV": 0.58, "density_g_per_cm3": 7.08, "volume_Å3_per_atom": 13.74, "magnetic_order": "antiferromagnetic", "kind_of_order_is_decided_in_this_method": true, "net_moment_μB_per_formula_unit": 0.0, "formation_energy_with_spin_orbit_eV_per_atom": -2.114, "band_gap_with_spin_orbit_eV": 0.61, "dimensions_of_bonding": 3, "is_polar": false, "nearest_neighbours_Å": {"Fe–O": 2.0, "Bi–O": 2.09, "Ba–O": 2.9, "Sr–O": 2.9}, "neighbours": {"Ba": "12 O at 2.90 Å [BaO₁₂ cuboctahedron]", "Sr": "12 O at 2.90 Å [SrO₁₂ cuboctahedron]", "Bi": "6 O at 2.09 Å [BiO₆ octahedron]", "Fe": "6 O at 2.00 Å [FeO₆ octahedron]", "O": "1 Fe at 2.00 Å, 1 Bi at 2.09 Å (Fe–O–Bi 180°), 2 Ba at 2.90 Å and 2 Sr at 2.90 Å"}, "shortest_distances_of_other_pairs_Å": {"Ba–Bi": 3.55, "Ba–Fe": 3.55, "Sr–Bi": 3.55, "Sr–Fe": 3.55}, "lowest_mixture_of_other_formulas": [{"formula": "Ba2BiFeO6", "space_group": "Fm-3m", "share_of_atoms": 0.5, "formation_energy_eV_per_atom": -2.178, "structure_is_from": "Alexandria"}, {"formula": "Sr2BiFeO6", "space_group": "P2_1/c", "share_of_atoms": 0.5, "formation_energy_eV_per_atom": -2.186, "structure_is_from": "Alexandria"}], "energy_above_that_mixture_meV_per_atom": 21}, "notes_on_the_results": {"notes": ["Through its 12 O, Ba shares faces with 6 Sr, 4 Bi and 4 Fe, and corners with 12 Ba. Through its 12 O, Sr shares faces with 6 Ba, 4 Bi and 4 Fe, and corners with 12 Sr. Through its 6 O, Bi shares faces with 4 Ba and 4 Sr, and corners with 6 Fe. Through its 6 O, Fe shares faces with 4 Ba and 4 Sr, and corners with 6 Bi.", "The formation energy is relative to bcc Ba, fcc Sr (ferromagnetic in r²SCAN, unlike the real metal; the moments lower that metal by about 8 meV per Sr atom), rhombohedral Bi, Fe's fitted energy and O₂'s fitted energy.", "In its magnetic order, a distortion strains the crystal by up to 0.2%, which is averaged out in the structure that is given.", "Occupations of the d shells' natural orbitals, out of 1 for each spin, with U = 2.5 eV on Fe: Fe, majority 1.00 × 3, 0.98, 0.97 and minority 0.26, 0.25, 0.11 × 3.", "Spin–orbit coupling changes the gap by at most a third, and on average narrows the direct gaps by under a third of the least one, so the bands are taken not to be inverted by it."]}, "run_times": {"relaxation_and_ground_state": ["r²SCAN+U single point, 11 runs (spin-polarised): from 8 s (10 atoms, 5×5×5 k-mesh, light settings) to 24 s (20 atoms, 64 k-points, light settings) on 4 vCPUs (AMD EPYC), summing to 2.7 min.", "r²SCAN+U single point, 2 runs (20 atoms, 150 k-points, spin-polarised): 13 to 16 s each on 16 vCPUs (AMD EPYC).", "r²SCAN+U search for the lowest filling of the orbitals (10 atoms, 16 k-points, spin-polarised, light settings): 6 s on 4 vCPUs (AMD EPYC).", "r²SCAN+U relaxation (10 atoms, 5×5×5 k-mesh, spin-polarised, 5 steps): 15 s on 4 vCPUs (AMD EPYC).", "r²SCAN+U relaxation, 2 runs (20 atoms, 64 k-points, spin-polarised, 5 steps): 19 s each on 16 vCPUs (AMD EPYC).", "r²SCAN+U single point (10 atoms, 5×5×5 k-mesh, light settings): 6 s on 4 vCPUs (AMD EPYC).", "r²SCAN+U single point with band energies, 3 runs (20 atoms, spin-polarised): from 13 s (75 k-points, bands at 9 k-points) to 44 s (150 k-points, bands at 66 k-points) on 16 vCPUs (AMD EPYC), summing to 76 s.", "r²SCAN+U+SOC single point with band energies, 2 runs (20 atoms, 75 k-points): 76 s (bands at 9 k-points) and 9.1 min (with a search for the band edges over many further k-points) on 16 vCPUs.", "Together these used 3.6 vCPU-hours."]}}